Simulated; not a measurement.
{"formula": "Ti4BiSb", "space_group": "I4mm", "property": "relaxed structure and formation energy", "method": {"name": "r²SCAN", "program": "our DFT code", "known_error": "On compounds other than oxides and halides in our tests, it missed measured formation enthalpies by 0.06 eV per atom and volumes by 1.6% on average. Its competing phases and elements may have used any of our builds. Put on one zero, their energies agreed within 0.13 meV per atom in nine of ten, but about one magnetic run in fifty ended in another state."}, "notes": ["A learned potential took the relaxation's first steps, and DFT finished it. No distortion of lower symmetry was looked for, except any that an order of spins or orbitals brings, so the crystal may be unstable against one.", "The values with spin–orbit coupling rest on a further run, with no atom moved and the spins started along c. All the others leave it out. In our tests on six compounds, our DFT code and VASP differed by 0.01 eV per atom on average in the coupling's effect on the formation energy.", "The hull is built from a list of measured and predicted phases of these elements, in the same method. Most of those were relaxed by a learned potential and then loosely by DFT, which in a few left the potential's cell as it was.", "In our tests the cohesive energies of 22 transition metals missed by 0.4 eV per atom on average, and a compound carries its elements' errors in proportion.", "Without spin–orbit coupling, which lowers free atoms of Tl, Pb, Bi and Po, the cohesive energy is too high.", "The states at the Fermi level are averaged over about 0.1 eV.", "A label such as Ti1 counts that element's sites, in the structure's order.", "Our list of phases has no other structure of this formula, so none was compared.", "r²SCAN can give a metal moments that are too large, or that the real one lacks, and can choose the wrong order."], "values": {"formation_energy_eV_per_atom": -0.38, "energy_above_hull_meV_per_atom": 20, "cohesive_energy_eV_per_atom": 4.31, "band_gap_eV": 0.0, "states_at_fermi_level_per_eV_per_atom": 0.52, "unenhanced_sommerfeld_coefficient_mJ_per_K2_per_mol_of_atoms": 1.23, "density_g_per_cm3": 7.26, "volume_Å3_per_atom": 19.9, "magnetic_order": "ferrimagnetic", "kind_of_order_is_decided_in_this_method": true, "net_moment_μB_per_formula_unit": 1.78, "formation_energy_with_spin_orbit_eV_per_atom": -0.362, "band_gap_with_spin_orbit_eV": 0.0, "states_at_fermi_level_with_spin_orbit_per_eV_per_atom": 0.53, "dimensions_of_bonding": 3, "is_polar": true, "nearest_neighbours_Å": {"Ti–Sb": 2.82, "Ti–Ti": 2.86, "Ti–Bi": 2.87}, "neighbours": {"Ti1": "4 Sb at 2.87 Å, 1 Bi at 2.88 Å and 4 Ti at 3.03 Å", "Ti2": "1 Sb at 2.82 Å, 4 Bi at 2.87 Å and 4 Ti at 3.18 Å", "Ti3": "8 Ti (4 at 2.86, 2 at 3.03 and 2 at 3.18 Å), 2 Sb at 2.86 Å and 2 Bi at 2.97 Å [cuboctahedron]", "Bi": "9 Ti (4 at 2.87, 1 at 2.88 and 4 at 2.97 Å)", "Sb": "9 Ti (1 at 2.82, 4 at 2.86 and 4 at 2.87 Å)"}, "lowest_mixture_of_other_formulas": [{"formula": "Ti2Bi", "space_group": "I4/mmm", "share_of_atoms": 0.5, "formation_energy_eV_per_atom": -0.248, "structure_is_from": "the Materials Project"}, {"formula": "Ti2Sb", "space_group": "Cmce", "share_of_atoms": 0.5, "formation_energy_eV_per_atom": -0.551, "structure_is_from": "our own calculations"}], "energy_above_that_mixture_meV_per_atom": 20}, "structure": {"cell": {"a": 4.043, "c": 14.608}, "sites": [["Ti", "2a", 0, 0, 0], ["Ti", "2a", 0, 0, 0.3227], ["Ti", "4b", 0, 0.5, 0.1543], ["Bi", "2a", 0, 0, 0.8029], ["Sb", "2a", 0, 0, 0.5156]], "relaxed_in": "r²SCAN", "before_relaxation": {"source": "a calculated one from the Open Quantum Materials Database", "space_group": "I4mm", "cell": {"a": 3.988, "c": 14.744}, "sites": [["Ti", "2a", 0, 0, 0], ["Ti", "2a", 0, 0, 0.3325], ["Ti", "4b", 0, 0.5, 0.1596], ["Bi", "2a", 0, 0, 0.8056], ["Sb", "2a", 0, 0, 0.5217]]}}, "notes_on_the_results": {"notes": ["The formation energy is relative to ω-Ti (lower in r²SCAN than its usual form), rhombohedral Bi and rhombohedral Sb.", "The relaxed crystal is itself among the listed phases, one from OQMD."]}, "run_times": {"relaxation_and_ground_state": ["The learned potential PET-MAD, first guess at the structure, which DFT may not use (6 atoms): 15 s on 4 vCPUs (AMD EPYC).", "Our DFT code, r²SCAN single point, 3 runs (6 atoms, spin-polarised): from 24 s (72 k-points) to 97 s (400 k-points, light settings) on 4 vCPUs (AMD EPYC), summing to 2.8 min.", "Our DFT code, r²SCAN relaxation, 3 runs (spin-polarised): from 11 s (6 atoms, 400 k-points, 2 steps) to 19 s (12 atoms, 243 k-points, 5 steps) on 16 vCPUs (AMD EPYC), summing to 44 s.", "Our DFT code, r²SCAN single point, 12 runs: from 9 s (6 atoms, 400 k-points, light settings) to 41 s (12 atoms, 196 k-points, spin-polarised, light settings) on 4 vCPUs (AMD EPYC), summing to 5.5 min.", "Our DFT code, r²SCAN single point, 5 runs (12 atoms, spin-polarised): from 15 s to 28 s (both of those: 200 k-points, light settings) on 16 vCPUs (AMD EPYC), summing to 1.9 min.", "Our DFT code, r²SCAN single point with band energies (6 atoms, 784 k-points, bands at 172 k-points, spin-polarised): 23 s on 16 vCPUs (AMD EPYC).", "Our DFT code, r²SCAN single point with density of states (6 atoms, 147 k-points, 1,176-point k-mesh for the density of states, spin-polarised): 21 s on 4 vCPUs (AMD EPYC).", "Our DFT code, r²SCAN+SOC single point with density of states (6 atoms, 147 k-points, 1,176-point k-mesh for the density of states): 23 s on 16 vCPUs (AMD EPYC).", "Together these used 89 vCPU-minutes."]}}